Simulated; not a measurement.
{"formula": "CaMgGa3", "space_group": "Cmcm", "property": "relaxed structure and formation energy", "method": {"name": "r²SCAN", "program": "dft", "known_error": "On alloys and other crystals with few anions or none in our tests, it missed measured formation enthalpies by 0.05 eV per atom and volumes by 1.5% on average. Its competing phases and elements may have used any of our builds. Put on one zero, their energies agreed within 0.13 meV per atom in nine of ten, but about one magnetic run in fifty ended in another state."}, "notes": ["A learned potential took the relaxation's first steps, and DFT finished it. No distortion of lower symmetry was looked for, except any that an order of spins or orbitals brings, so the crystal may be unstable against one.", "The hull is built from a list of measured and predicted phases of these elements, in the same method. Most of those were relaxed by a learned potential and then loosely by DFT, which in a few left the potential's cell as it was.", "The states at the Fermi level are averaged over about 0.1 eV.", "A label such as Ga1 counts that element's sites, in the structure's order.", "The formation energy is relative to fcc Ca, hcp Mg and α-Ga."], "values": {"formation_energy_eV_per_atom": -0.411, "energy_above_hull_meV_per_atom": 28, "cohesive_energy_eV_per_atom": 2.87, "band_gap_eV": 0.0, "states_at_fermi_level_per_eV_per_atom": 0.38, "unenhanced_sommerfeld_coefficient_mJ_per_K2_per_mol_of_atoms": 0.89, "density_g_per_cm3": 4.2, "volume_Å3_per_atom": 21.63, "magnetic_order": "none", "dimensions_of_bonding": 3, "is_polar": false, "nearest_neighbours_Å": {"Ga–Ga": 2.43, "Mg–Ga": 2.71, "Ca–Ga": 3.22}, "neighbours": {"Ca": "12 Ga at 3.22 to 3.31 Å and 2 Mg at 3.76 Å", "Mg": "7 Ga (1 at 2.71, 2 at 2.86 and 4 at 3.04 Å), 4 Mg at 3.67 Å and 2 Ca at 3.76 Å", "Ga1": "3 Ga (1 at 2.46 and 2 at 2.49 Å), 2 Mg at 2.86 Å and 4 Ca at 3.22 Å", "Ga2": "3 Ga (2 at 2.43 and 1 at 2.46 Å) and 6 Ca (4 at 3.24 and 2 at 3.28 Å)", "Ga3": "2 Ga at 2.49 Å, 5 Mg (1 at 2.71 and 4 at 3.04 Å) and 2 Ca at 3.31 Å"}, "lowest_mixture_of_other_formulas": [{"formula": "CaGa2", "space_group": "P6_3/mmc", "share_of_atoms": 0.6, "formation_energy_eV_per_atom": -0.601, "structure_is_from": "the Materials Project"}, {"formula": "MgGa", "space_group": "Cmcm", "share_of_atoms": 0.4, "formation_energy_eV_per_atom": -0.173, "structure_is_by_analogy": true}], "energy_above_that_mixture_meV_per_atom": 19}, "structure": {"cell": {"a": 4.254, "b": 24.243, "c": 4.195}, "sites": [["Ca", "4c", 0, 0.0773, 0.25], ["Mg", "4c", 0, 0.794, 0.25], ["Ga", "4c", 0, 0.3731, 0.25], ["Ga", "4c", 0, 0.4746, 0.25], ["Ga", "4c", 0, 0.682, 0.25]], "relaxed_in": "r²SCAN", "before_relaxation": {"source": "a calculated one from the Alexandria database", "space_group": "Cmcm", "cell": {"a": 4.239, "b": 24.523, "c": 4.249}, "sites": [["Ca", "4c", 0, 0.0781, 0.25], ["Mg", "4c", 0, 0.7946, 0.25], ["Ga", "4c", 0, 0.3728, 0.25], ["Ga", "4c", 0, 0.4746, 0.25], ["Ga", "4c", 0, 0.6833, 0.25]]}}, "notes_on_the_results": {"notes": ["The crystal lies 28 meV per atom above another structure of this formula, one from OQMD in space group I-4m2. That structure has a formation energy of −0.440 eV per atom and 20.6 Å³ per atom, and is listed with 5 atoms in its primitive cell. On its own mesh of k-points, that structure's gap is zero in r²SCAN.", "No moments survive from a start with parallel spins."]}, "run_times": {"relaxation_and_ground_state": ["The learned potential PET-MAD, first guess at the structure, which DFT may not use (10 atoms): 12 s on 4 vCPUs (Intel Xeon).", "r²SCAN single point, 4 runs (10 atoms): from 8 s (144 k-points, light settings) to 26 s (384 k-points) on 4 vCPUs (AMD EPYC), summing to 67 s.", "r²SCAN relaxation (10 atoms, 243 k-points, 5 steps): 9 s on 16 vCPUs (AMD EPYC).", "r²SCAN single point with band energies (10 atoms, 196 k-points, bands at 179 k-points): 14 s on 16 vCPUs (AMD EPYC).", "Together these used 11 vCPU-minutes."]}}